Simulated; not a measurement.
{"formula": "SrMgGe", "space_group": "Pnma", "property": "vacancy", "of": {"defect": "Sr vacancy", "charge": 0}, "method": {"name": "r²SCAN supercell, relaxed in a fixed cell", "program": "dft", "known_error": "In 25 pure metals the vacancy's energy was 0.3 eV from the measured one on average and up to 1.1 eV off, and five vacancies other than O's in compounds with a gap were 0.2 to 1.1 eV too low; no alloy or metallic compound was checked, and of magnetic compounds only two oxides, whose O vacancies were 0.3 and 0.9 eV too high."}, "notes": ["It is in a supercell of 72 atoms that repeats every 11.6 Å.", "In the compound the chemical potential of Sr is at most its element's, and wherever it is lower, the vacancy costs less by as much.", "This functional tends to spread holes that may really be localised, with a distortion and a deep level, and no starting structure was made to localise a single one.", "Only the neutral defect was calculated, though in a crystal with a gap a charged one may cost less.", "The remaining notes are on the crystal's structure and ground state.", "A real form can lie above another if it is made at high pressure or temperature. DFT can also misrank two forms, as r²SCAN puts rutile above anatase, and hcp Co above bcc."], "caution": "Some of these results are doubtful; see the notes after them.", "values": {"formation_energy_with_its_atom_put_in_its_element_eV": 2.3, "the_same_with_no_atom_moved_eV": 2.85, "element_as": "fcc Sr (space group Fm-3m, ferromagnetic in r²SCAN, unlike the real metal; the moments lower that metal by about 8 meV per Sr atom)", "change_of_net_moment_muB": 0.0}, "structure": {"cell": {"a": 7.842, "b": 4.605, "c": 8.567}, "sites": [["Sr", "4c", 0.0151, 0.25, 0.1834], ["Mg", "4c", 0.1413, 0.25, 0.5629], ["Ge", "4c", 0.2803, 0.25, 0.8914]], "relaxed_in": "r²SCAN", "starting_structure": "a calculated one from the Materials Project"}, "ground_state": {"method": "r²SCAN", "program": "dft", "energy_above_hull_meV_per_atom": 11, "magnetic_order": "none"}, "notes_on_the_results": {"notes": ["Relaxing moves the nearest atoms: 5 Ge by 0.09 Å outwards on average; 6 Mg by 0.07 to 0.34 Å inwards; 2 Sr by 0.19 Å inwards.", "The crystal's gap in r²SCAN is 0.31 eV, and the vacancy leaves 2.0 holes in the valence band or near it. Electrons or holes crowd the band of so small a cell, and an estimate of that, 0.30 eV, has been taken off the energy. Even so, the vacancy's energy can lie 0.5 eV from a lone one's.", "A learned potential (PET-OMat) gave DFT its first guess, and found no other low minimum by pushing the atoms around this vacancy. From the undistorted crystal, DFT reached the same energy.", "The remaining notes are on the crystal's structure and ground state.", "The crystal lies 11 meV per atom above another structure of this formula, one built by analogy with a form of BaMgGe, in space group P4/nmm.", "In r²SCAN, a gap as narrow as this crystal's is often half the real one, or less."]}, "run_times": {"this_property": ["The learned potential PET-OMat, relaxations of a supercell with a vacancy (71 atoms, 1 defect position): 27 s on 16 vCPUs (Intel Xeon).", "r²SCAN relaxation in a fixed cell, 3 runs (8 k-points): from 31 s (72 atoms, 4 steps) to 95 s (71 atoms, 5 steps) on 16 vCPUs, summing to 2.7 min.", "r²SCAN single point, 6 runs (71 atoms): from 49 s (8 k-points) to 1.7 min (8 k-points, spin-polarised) on 16 vCPUs, summing to 6.6 min.", "r²SCAN single point, 2 runs (12 atoms): 7 s (48 k-points) and 15 s (192 k-points) on 4 vCPUs (AMD EPYC).", "Together these used 2.6 vCPU-hours.", "Its runs, timed or not, include those on the perfect crystal, but not any shared ones behind its element's energy."]}}